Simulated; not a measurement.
{"title": "Hydrogen abstraction by a radical, on α-cristobalite SiO₂(101) with 4.9 single silanols per nm²: first HfCp(NMe₂)₃ binds at O–H and loses NMe₂ as HNMe₂; and in this step the radical NH₂ takes a hydrogen from the grafted group's NMe₂", "sort": "hydrogen abstraction by a radical", "process": "Steps of this sort occur in a plasma's half-cycle of atomic layer deposition. These molecules and this surface are one of many combinations that were calculated for comparison, and need not be a working process.", "equation": "O–Hf(C₅H₅)(NMe₂)₂* + NH₂ → O–Hf(C₅H₅)(NMe₂)(NMeCH₂)* + NH₃", "notation": "A star marks what is bound to the surface. The atoms before a grafted atom count the surface's hydrogens that its ligands have taken, and it may be bonded to more. Cp is cyclopentadienyl and NMe₂ is dimethylamido.", "surface": "α-cristobalite SiO₂(101) with 4.9 single silanols per nm², carrying the product of O–H* + HfCp(NMe₂)₃ → O–Hf(C₅H₅)(NMe₂)₂* + HNMe₂. Its Hf atom is bonded to one O of the face's own", "molecules": ["HfCp(NMe₂)₃, (cyclopentadienyl)tris(dimethylamido)hafnium", "NH₂, amino radical"], "series": [{"series": "on α-cristobalite SiO₂(101) with 4.9 single silanols per nm²: first M(C₅H₅)(NMe₂)₃ binds at O–H and loses NMe₂ as HNMe₂; and in this step the radical NH₂ takes a hydrogen from the grafted group's NMe₂", "what_changes": "the central atom M", "here": "Hf"}, {"series": "on α-cristobalite SiO₂(101) with 4.9 single silanols per nm²: first a precursor of Hf binds at O–H and loses NMe₂ as HNMe₂; and in this step the radical NH₂ takes a hydrogen from the grafted group's NMe₂", "what_changes": "the rest of the precursor", "here": "HfCp(NMe₂)₃"}, {"series": "on α-cristobalite SiO₂(101) with 4.9 single silanols per nm²: first HfCp(NMe₂)₃ binds at O–H and loses NMe₂ as HNMe₂; and in this step the radical R takes a hydrogen from the grafted group's NMe₂", "what_changes": "the radical R", "here": "NH₂"}], "method": {"slab": "The slab was cut from the bulk crystal, with two sheets of tetrahedra. Its lowest layers are held at the bulk's places, and their cut bonds are capped with H. Its top was annealed with the learned potential PET-MAD-S 1.6, and r²SCAN+rVV10 then chose among several forms. The cell has r²SCAN+rVV10's own lattice constants. For this record DFT relaxed all but the 40 held atoms of the slab's 140 (HfSi₃₂C₉H₃₂N₂O₆₄), in a periodic cell of 12.86 by 12.86 Å at 99° (1.63 nm²) that is 27.5 Å high.", "dft": "Plane-wave PAW DFT in our DFT code, with a cutoff of 540 eV (around which the plane waves fade out), the Γ point alone, Gaussian smearing of 0.01 eV and a dipole correction. Each gas is one molecule in a box, at the same cutoff. Structures were converged on r²SCAN+rVV10's own forces, to 0.03 eV/Å unless a doubt says otherwise, by our optimiser, in which a learned potential only chooses the next point. Each energy is then a single point with a search for lower electronic states, magnetic ones included. The values in HSE06-D3(BJ), rev-vdW-DF2, RPBE and ωB97M-V are such single points on r²SCAN+rVV10's structures, and not those methods' own minima or saddles. RPBE has no dispersion term, so can put a state that dispersion binds, as it does a large adsorbed molecule, far too high.", "search": "The radical was set down by rule at the 2 most open sites, and the path was sought in DFT from there, with no wider search. Each saddle has a negative curvature in DFT, and was followed down on both sides. Another path, or another reaction altogether, may exist.", "zero_point_terms": "They are harmonic, from the vibrations of 9 atoms at and around the reacting bonds, with all the others held. Each is for r²SCAN+rVV10's own states, and needn't suit a method whose value is between others.", "warnings": "The optimiser's points go through the program's interface for dynamics, which can warn of a trajectory's energy whenever the search jumps to an unrelated structure. A real change of electronic state at a given structure shows against its single point, and is then listed as a doubt."}, "known_errors": ["This sort of step hasn't been checked against measurements. Where 17 of our saddles' energies from the gas were set against experiments, mostly for small molecules on silicon and metals, r²SCAN+rVV10 was off by 0.38 eV on average (70% of their mean size), and too low in 16. On the same structures the error was 0.30 eV (55%) in rev-vdW-DF2, 0.28 eV (51%) in RPBE.", "On our structures, mostly of non-metals, VASP's single points repeated 133 of r²SCAN+rVV10's barriers to 0.008 eV on average (1% of their mean size), and 159 reaction energies to 0.012 eV (1%). A finer k-mesh moved such values by under 0.01 eV on average (under 1%), and by 0.17 eV at most.", "Energies are electronic ones, extrapolated to no smearing, with no zero-point, thermal or entropy terms and no spin–orbit coupling. They hold for this slab and coverage, and the slab's size wasn't varied for this case."], "doubts": ["Some of these results are doubtful; see the notes after them."], "reacting_bonds": {"site_and_mechanism": "from a CH₃ bonded to one Hf and one N", "bonds_to_form": ["N141–H139"], "bonds_to_break": ["C134–H139"]}, "outcome": "One saddle was found on the path. The path's largest rise is from the path's end to the products apart.", "values": [{"quantity": "barrier", "definition": "The energy of the saddle less that of the path's start.", "eV": {"r²SCAN+rVV10": 0.06, "HSE06-D3(BJ)": 0.12, "rev-vdW-DF2": -0.08, "RPBE": -0.02, "ωB97M-V": 0.3}, "agreement": "The slab's 4 methods with dispersion disagree on the sign, and span 0.38 eV.", "zero_point_term_to_add_eV": {"r²SCAN+rVV10": -0.06}}, {"quantity": "saddle's energy from the gas", "definition": "The energy of the saddle less that of the reactants apart. It's negative where the saddle lies below the gas's level.", "eV": {"HSE06-D3(BJ)": -0.05, "rev-vdW-DF2": -0.29, "RPBE": 0.01, "ωB97M-V": 0.15}, "zero_point_term_to_add_eV": {"r²SCAN+rVV10": -0.01}}, {"quantity": "reverse barrier", "definition": "The energy of the saddle less that of the path's end.", "eV": {"r²SCAN+rVV10": 0.91, "HSE06-D3(BJ)": 0.98, "rev-vdW-DF2": 0.84, "RPBE": 0.77, "ωB97M-V": 1.17}, "agreement": "The slab's 4 methods with dispersion span 0.33 eV, or 36% of r²SCAN+rVV10's value.", "zero_point_term_to_add_eV": {"r²SCAN+rVV10": -0.12}}, {"quantity": "largest rise", "definition": "Each method's own largest rise from one state to a later one, between the reactants and the products, among the states that it calculated. In r²SCAN+rVV10 it's from the path's end to the products apart.", "eV": {"r²SCAN+rVV10": 0.27, "HSE06-D3(BJ)": 0.25, "rev-vdW-DF2": 0.22, "RPBE": 0.02, "ωB97M-V": 0.3}, "agreement": "The slab's 4 methods with dispersion span 0.08 eV, or 30% of r²SCAN+rVV10's value.", "zero_point_term_to_add_eV": {"r²SCAN+rVV10": -0.07}}, {"quantity": "adsorption energy", "definition": "The energy of the path's start less that of the reactants apart. It's negative where the gas binds, before it reacts. That state is only where the aimed path led, and no other place was searched.", "eV": {"r²SCAN+rVV10": -0.2, "HSE06-D3(BJ)": -0.16, "rev-vdW-DF2": -0.21, "RPBE": 0.02, "ωB97M-V": -0.15}, "agreement": "The slab's 4 methods with dispersion agree on the sign, and span 0.06 eV, or 30% of r²SCAN+rVV10's value.", "zero_point_term_to_add_eV": {"r²SCAN+rVV10": 0.06}}, {"quantity": "reaction energy", "definition": "The energy of the products apart less that of the reactants apart. It's negative where the step releases energy. The surface after was relaxed from this path's end, and may not be in its lowest form.", "eV": {"r²SCAN+rVV10": -0.78, "HSE06-D3(BJ)": -0.78, "rev-vdW-DF2": -0.91, "RPBE": -0.86, "ωB97M-V": -0.77}, "agreement": "The slab's 4 methods with dispersion agree on the sign, and span 0.14 eV, or 18% of r²SCAN+rVV10's value. RPBE, without dispersion, has the same sign as r²SCAN+rVV10.", "zero_point_term_to_add_eV": {"r²SCAN+rVV10": 0.04}}, {"quantity": "reaction energy to the lowest product found", "definition": "The same equation's energy, to the lowest product of a separate search over sites and conformers, which a learned potential proposed and DFT relaxed. No path to that product was calculated. This case's series take this value. Its route or site, before it relaxed: from a CH₃ bonded to one N. In it C132 is bonded to H137, H135 and N133.", "eV": {"r²SCAN+rVV10": -0.83, "HSE06-D3(BJ)": -0.83, "rev-vdW-DF2": -0.96, "RPBE": -0.92, "ωB97M-V": -0.8}, "agreement": "The slab's 4 methods with dispersion agree on the sign, and span 0.16 eV, or 19% of r²SCAN+rVV10's value. RPBE, without dispersion, has the same sign as r²SCAN+rVV10."}, {"quantity": "reaction energy before anything leaves", "definition": "The energy of the path's end less that of the reactants apart.", "eV": {"r²SCAN+rVV10": -1.05, "HSE06-D3(BJ)": -1.03, "rev-vdW-DF2": -1.13, "RPBE": -0.76, "ωB97M-V": -1.02}, "agreement": "The slab's 4 methods with dispersion agree on the sign, and span 0.11 eV, or 10% of r²SCAN+rVV10's value. RPBE, without dispersion, has the same sign as r²SCAN+rVV10.", "zero_point_term_to_add_eV": {"r²SCAN+rVV10": 0.11}}, {"quantity": "desorption energy of what leaves", "definition": "The energy of the products apart less that of the path's end. It includes the surface's relaxation afterwards, and no barrier to it was searched for.", "eV": {"r²SCAN+rVV10": 0.27, "HSE06-D3(BJ)": 0.25, "rev-vdW-DF2": 0.22, "RPBE": -0.1, "ωB97M-V": 0.25}, "agreement": "The slab's 4 methods with dispersion agree on the sign, and span 0.05 eV, or 19% of r²SCAN+rVV10's value. RPBE, without dispersion, has the opposite sign to r²SCAN+rVV10.", "zero_point_term_to_add_eV": {"r²SCAN+rVV10": -0.07}}], "rate_constants": {"about": "log₁₀ of rates in s⁻¹ over one saddle at one site, by harmonic transition-state theory. Each takes its method's energies, and r²SCAN+rVV10's quantum vibrations of the atoms that the zero-point terms cover, with those under 50 cm⁻¹ raised to that. The spread is that of the methods with dispersion. It isn't the whole error, since tunnelling, other paths, anharmonic motion and the other atoms' entropy are left out. None is given where a barrier is too low for the theory, or from a molecule that the method binds by under 3kT. They haven't been checked against measurements, and aren't rates of growth or etching.", "tables": [{"of": "From the gas over the saddle. It's for a free site and an ideal gas at 1 Torr, and holds while adsorbed molecules mostly desorb again. None is given where they would mostly fill the site.", "rates": [{"celsius": 100, "log10_per_second": {"r²SCAN+rVV10": 5.0, "HSE06-D3(BJ)": 3.8, "rev-vdW-DF2": null, "RPBE": 3.1, "ωB97M-V": 1.2}}, {"celsius": 200, "log10_per_second": {"r²SCAN+rVV10": 4.6, "HSE06-D3(BJ)": 3.7, "rev-vdW-DF2": null, "RPBE": 3.1, "ωB97M-V": 1.6}}, {"celsius": 300, "log10_per_second": {"r²SCAN+rVV10": 4.4, "HSE06-D3(BJ)": 3.6, "rev-vdW-DF2": null, "RPBE": 3.1, "ωB97M-V": 1.9}}, {"celsius": 400, "log10_per_second": {"r²SCAN+rVV10": 4.2, "HSE06-D3(BJ)": 3.6, "rev-vdW-DF2": null, "RPBE": 3.2, "ωB97M-V": 2.1}}]}, {"of": "From the path's start over the saddle. The molecule can desorb instead, so this doesn't rank gases by how readily they react. Another stretch of the step rises by more than this barrier, so the whole step can be slower.", "rates": [{"celsius": 100, "log10_per_second": {"r²SCAN+rVV10": null, "HSE06-D3(BJ)": 11.3, "rev-vdW-DF2": null, "RPBE": null, "ωB97M-V": null}}]}, {"of": "Backwards from the path's end over the saddle. The molecule can desorb instead, so this doesn't rank gases by how readily they react.", "rates": [{"celsius": 100, "log10_per_second": {"r²SCAN+rVV10": 1.8, "HSE06-D3(BJ)": 0.8, "rev-vdW-DF2": 2.8, "RPBE": null, "ωB97M-V": -1.7}, "spread_in_decades": 4.5}, {"celsius": 200, "log10_per_second": {"r²SCAN+rVV10": 4.0, "HSE06-D3(BJ)": 3.3, "rev-vdW-DF2": 4.8, "RPBE": null, "ωB97M-V": 1.3}, "spread_in_decades": 3.5}, {"celsius": 300, "log10_per_second": {"r²SCAN+rVV10": 5.4, "HSE06-D3(BJ)": 4.8, "rev-vdW-DF2": null, "RPBE": null, "ωB97M-V": 3.2}}, {"celsius": 400, "log10_per_second": {"r²SCAN+rVV10": 6.5, "HSE06-D3(BJ)": 5.9, "rev-vdW-DF2": null, "RPBE": null, "ωB97M-V": 4.6}}]}]}, "states": {"about": "All of these are r²SCAN+rVV10's, unless a key names another method. An atom's number is its place in the cell, and a bonded neighbour is any atom within about 1.3 times the sum of the covalent radii, which at a saddle can be a mere contact. Energies count from the surface before the step, with any arriving gas far away. An imaginary wavenumber is from DFT's curvature along a direction that the optimiser's model gave, so its size is a lower limit. Stiff vibrations are the harmonic ones above 1300 cm⁻¹, of the atoms around the reacting bonds alone. Atoms' moments are Hirshfeld's. A slab's gap and edges are those of the whole thin slab at its k-points, surface states and underside included, so they aren't the material's own. Where a molecule has no bound empty level, its LUMO is a state of its box. The dipole is the whole cell's, and is positive where its positive end is on top.", "in_order": [{"state": "the surface before the step", "is": "a minimum", "lengths_Å": {"C134–H139": 1.1}, "stiff_vibrations_per_cm": [1449, 1456, 1517, 2952, 3015, 3040], "bonded_neighbours_Å": {"C134": "H140 1.10, H138 1.10, H139 1.10, N133 1.46, Hf112 2.80", "H139": "C134 1.10"}, "bader_charges_e": {"C134": 0.35, "H139": 0.0}, "gap_eV": {"r²SCAN+rVV10": 4.27, "HSE06-D3(BJ)": 5.05}, "band_edges_from_the_vacuum_eV": {"r²SCAN+rVV10": {"highest_filled": -5.33, "lowest_empty": -1.06}, "HSE06-D3(BJ)": {"highest_filled": -5.92, "lowest_empty": -0.87}}, "dipole_e_Å": 0.47}, {"state": "the arriving gas", "is": "a molecule of NH₂", "stiff_vibrations_per_cm": [1533, 3361, 3453], "bonded_neighbours_Å": {"N141": "H142 1.03, H143 1.03"}, "bader_charges_e": {"N141": -0.67}, "moments_muB": {"molecule": 1.0, "N141": 0.9}, "homo_lumo_gap_eV": {"r²SCAN+rVV10": 3.94, "HSE06-D3(BJ)": 5.17}}, {"state": "the path's start", "is": "a minimum", "energy_eV": -0.2, "lengths_Å": {"N141–H139": 2.23, "C134–H139": 1.1}, "bonded_neighbours_Å": {"C134": "H140 1.10, H138 1.10, H139 1.10, N133 1.45, Hf112 2.79", "H139": "C134 1.10", "N141": "H143 1.03, H142 1.03"}, "bader_charges_e": {"C134": 0.34, "H139": 0.03, "N141": -0.71, "sum over the atoms from the gas": -0.03}, "moments_muB": {"cell": 1.0, "N141": 0.84}, "gap_eV": {"r²SCAN+rVV10": 1.91, "HSE06-D3(BJ)": 2.86}, "dipole_e_Å": 0.25}, {"state": "the saddle", "is": "a saddle", "lengths_Å": {"N141–H139": 1.48, "C134–H139": 1.21}, "angles_deg": {"C134–H139–N141": 179}, "imaginary_wavenumber_per_cm": 538, "stiff_vibrations_per_cm": [1363, 1435, 1497, 1541, 2980, 3049, 3370, 3457], "bonded_neighbours_Å": {"C134": "H140 1.10, H138 1.10, H139 1.21, N133 1.42, Hf112 2.79", "H139": "C134 1.21", "N141": "H143 1.03, H142 1.03"}, "bader_charges_e": {"C134": 0.29, "H139": 0.2, "N141": -0.86}, "moments_muB": {"cell": 1.0, "N141": 0.55, "C134": 0.18}, "gap_eV": {"r²SCAN+rVV10": 1.73, "HSE06-D3(BJ)": 2.63}, "dipole_e_Å": 0.22}, {"state": "the path's end", "is": "a minimum", "energy_eV": -1.05, "lengths_Å": {"N141–H139": 1.01, "C134–H139": 3.57}, "stiff_vibrations_per_cm": [1489, 1634, 1659, 3109, 3219, 3471, 3610, 3646], "bonded_neighbours_Å": {"C134": "H138 1.08, H140 1.08, N133 1.37, Hf112 2.69", "H139": "N141 1.01", "N141": "H143 1.01, H139 1.01, H142 1.01"}, "bader_charges_e": {"C134": 0.34, "H139": 0.39, "N141": -1.13}, "moments_muB": {"cell": 1.0, "C134": 0.49, "Hf112": 0.16, "N133": 0.16}, "gap_eV": {"r²SCAN+rVV10": 1.54, "HSE06-D3(BJ)": 2.28}, "dipole_e_Å": 0.42}, {"state": "the surface after the step", "is": "a minimum", "stiff_vibrations_per_cm": [1488, 3114, 3230], "bonded_neighbours_Å": {"C134": "H138 1.08, H140 1.08, N133 1.37, Hf112 2.74"}, "bader_charges_e": {"C134": 0.36}, "moments_muB": {"cell": 1.0, "C134": 0.5, "Hf112": 0.16}, "gap_eV": {"r²SCAN+rVV10": 1.57, "HSE06-D3(BJ)": 2.28}, "band_edges_from_the_vacuum_eV": {"r²SCAN+rVV10": {"highest_filled": -3.59, "lowest_empty": -2.02}, "HSE06-D3(BJ)": {"highest_filled": -3.95, "lowest_empty": -1.68}}, "dipole_e_Å": 0.45}, {"state": "the leaving gas", "is": "a molecule of NH₃", "lengths_Å": {"N141–H139": 1.01}, "stiff_vibrations_per_cm": [1670, 1671, 3475, 3593, 3595], "bonded_neighbours_Å": {"H139": "N141 1.01", "N141": "H142 1.01, H143 1.01, H139 1.01"}, "bader_charges_e": {"H139": 0.35, "N141": -1.05}, "homo_lumo_gap_eV": {"r²SCAN+rVV10": 6.23, "HSE06-D3(BJ)": 6.76}}]}, "structures": {"about": "Positions in Å of the reacting groups and the atoms that hold them, with the vacuum along +z. The slab is periodic in its plane, so two bonded atoms may be printed a cell apart. The minima and saddles are r²SCAN+rVV10's.", "the path's start": "Hf112 1.30 11.37 15.89; N133 -0.64 11.26 16.40; C134 -1.33 12.23 15.57; H138 -0.64 12.70 14.85; H139 -1.78 13.04 16.18; H140 -2.13 11.76 14.98; N141 -2.27 15.08 16.92; H142 -1.51 15.63 16.52; H143 -3.00 15.13 16.19", "the saddle": "Hf112 1.24 11.35 15.88; N133 -0.73 11.21 16.35; C134 -1.40 12.19 15.56; H138 -0.72 12.70 14.87; H139 -1.84 13.05 16.29; H140 -2.25 11.79 15.01; N141 -2.41 14.12 17.14; H142 -2.10 14.91 16.57; H143 -3.39 14.01 16.87", "the path's end": "Hf112 1.21 11.35 15.84; N133 -0.78 11.18 16.38; C134 -1.33 12.24 15.70; H138 -0.88 13.22 15.77; H139 -2.19 15.70 15.83; H140 -2.25 12.12 15.14; N141 -1.37 16.12 16.25; H142 -0.60 16.14 15.59; H143 -1.57 17.04 16.61"}, "notes_on_the_results": {"doubts": ["The radical takes a hydrogen bond from a surface OH neither at the path's start nor at its top saddle. "]}, "run_times": ["search for the lowest product with the learned potential PET-MAD and D3(BJ), 2 runs (143 to 150 atoms): 536 to 647 s each on 16 vCPUs (Intel Xeon).", "first guesses at the step's saddles with the learned potential PET-MAD and D3(BJ) (150 atoms): 430 s on 16 vCPUs (Intel Xeon).", "relaxations with a learned potential, and not DFT (140 atoms): 47 s on one shared H100.", "checks of the proposed structures with the learned potential PET-MAD and D3(BJ) (150 atoms): 74 s on 8 vCPUs (AMD EPYC).", "r²SCAN+rVV10 relaxation in our DFT code, with the learned potential PET-MAD choosing the steps, 11 runs (112 to 140 atoms): 32 to 615 s each on 16 vCPUs (AMD EPYC, Intel Xeon).", "r²SCAN+rVV10 single point in our DFT code, with a search for lower electronic states, 14 runs (112 to 143 atoms): 43 to 204 s each on 16 vCPUs (AMD EPYC, Intel Xeon).", "r²SCAN+rVV10 relaxation of a molecule in our DFT code, with the learned potential PET-MAD choosing the steps (38 atoms): 103 s on 16 vCPUs (AMD EPYC).", "r²SCAN+rVV10 single point of a molecule in our DFT code, with a search for lower electronic states (38 atoms): 48 s on 16 vCPUs (AMD EPYC).", "r²SCAN+rVV10 relaxation of a molecule in our DFT code, with the learned potential PET-MAD choosing the steps, 2 runs (3 to 4 atoms): 24 to 37 s each on 8 vCPUs (AMD EPYC).", "r²SCAN+rVV10 single point of a molecule in our DFT code, with a search for lower electronic states, 2 runs (3 to 4 atoms): 21 to 22 s each on 8 vCPUs (AMD EPYC).", "r²SCAN+rVV10 search for saddles and their ends in our DFT code, with the learned potential PET-MAD choosing the steps (143 atoms): 2,775 s on 16 vCPUs (AMD EPYC).", "rev-vdW-DF2 single point in our DFT code, with a search for lower electronic states, 2 runs (139 to 140 atoms): 69 to 146 s each on 16 vCPUs (AMD EPYC).", "RPBE single point in our DFT code, with a search for lower electronic states, 2 runs (139 to 140 atoms): 44 to 79 s each on 16 vCPUs (AMD EPYC).", "HSE06-D3(BJ) single point in our DFT code, with a search for lower electronic states, 2 runs (139 to 140 atoms): 13 to 14 s each on one H200.", "ωB97M-V single point in our DFT code, with a search for lower electronic states, 2 runs (139 to 140 atoms): 30 to 45 s each on one H200.", "rev-vdW-DF2 single point of a molecule in our DFT code, with a search for lower electronic states, 2 runs (3 to 4 atoms): 17 to 19 s each on 8 vCPUs (AMD EPYC, Intel Xeon).", "RPBE single point of a molecule in our DFT code, with a search for lower electronic states, 2 runs (3 to 4 atoms): 10 to 17 s each on 8 vCPUs (AMD EPYC, Intel Xeon).", "HSE06-D3(BJ) single point of a molecule in our DFT code, with a search for lower electronic states, 2 runs (3 to 4 atoms): 19 s each on 8 vCPUs (AMD EPYC, Intel Xeon).", "ωB97M-V single point of a molecule in our DFT code, with a search for lower electronic states, 2 runs (3 to 4 atoms): 35 to 62 s each on 8 vCPUs (AMD EPYC, Intel Xeon).", "rev-vdW-DF2 single points on 4 structures in our DFT code, with a search for lower electronic states (143 atoms): 489 s on 16 vCPUs (Intel Xeon).", "RPBE single points on 4 structures in our DFT code, with a search for lower electronic states (143 atoms): 353 s on 16 vCPUs (AMD EPYC).", "HSE06-D3(BJ) single points on 4 structures in our DFT code, with a search for lower electronic states (143 atoms): 62 s on one H200.", "ωB97M-V single points on 4 structures in our DFT code, with a search for lower electronic states (143 atoms): 156 s on one H200.", "r²SCAN+rVV10 force constants by finite differences in our DFT code, 5 runs (139 to 143 atoms): 496 to 1,202 s each on 16 vCPUs (AMD EPYC).", "r²SCAN+rVV10 force constants by finite differences in our DFT code, 2 runs (3 to 4 atoms): 73 to 85 s each on 8 vCPUs (AMD EPYC, Intel Xeon)."]}